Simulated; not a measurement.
{"formula": "AgZnF3", "space_group": "Pm-3m", "property": "Raman spectrum", "method": {"name": "harmonic modes at Γ, from force constants and Born charges by perturbation theory in r²SCAN", "program": "The DFT code, with our own scripts for the modes and their symmetries", "known_error": "In our tests on 40 insulators, half of 110 measured Raman lines were met within 1.4%, and nine in ten within 7%."}, "notes": ["The remaining notes are on the crystal's structure and ground state.", "A real form can lie above another if it is made at high pressure or temperature. DFT can also misrank two forms, as r²SCAN puts rutile above anatase, and hcp Co above bcc.", "r²SCAN puts Cu's and Ag's filled d levels too high, so such a compound's gap is typically 1 to 2 eV too narrow, and can close."], "caution": "Some of these results are doubtful; see the notes after them.", "structure": {"cell": {"a": 3.984}, "sites": [["Ag", "1a", 0, 0, 0], ["Zn", "1b", 0.5, 0.5, 0.5], ["F", "3c", 0, 0.5, 0.5]], "relaxed_in": "r²SCAN", "starting_structure": "a calculated one from the Materials Project"}, "values": {"lines_allowed_by_symmetry": 0, "strongest_line_cm-1": null, "strongest_line_percent_of_area": null, "strongest_line_efficiency_1e-9_per_cm_per_sr": 0, "total_efficiency_1e-9_per_cm_per_sr": 0, "lines": [], "optical_modes_by_where_symmetry_allows_them": {"infrared": "3T1u", "neither Raman nor infrared": "T2u"}, "mean_electronic_permittivity": 2.85}, "ground_state": {"method": "r²SCAN", "program": "dft", "energy_above_hull_meV_per_atom": 33, "magnetic_order": "none"}, "notes_on_the_results": {"notes": ["There is no first-order Raman line. Weaker scattering by pairs of phonons isn't calculated.", "The polar mode at 36 cm⁻¹ is so soft that a small error in the forces would move it far.", "Its harmonic spectrum, by frozen waves, has a mode of 135i cm⁻¹ at R, so the crystal may distort at 0 K, and all of this is for the undistorted structure.", "The remaining notes are on the crystal's structure and ground state.", "The crystal lies 33 meV per atom above another structure of this formula, one built by analogy in space group R-3c."]}, "run_times": {"this_property": ["r²SCAN DFPT Γ-point phonons, permittivity and Born charges with their ground state (5 atoms, 256 k-points, further k-points of its own for the field's response): 26 s on 4 vCPUs (AMD EPYC)."]}}